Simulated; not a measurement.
{"formula": "YCuSi", "space_group": "P-6m2", "property": "relaxed structure and formation energy", "method": {"name": "r²SCAN", "program": "dft", "known_error": "On alloys and other crystals with few anions or none in our tests, it missed measured formation enthalpies by 0.05 eV per atom and volumes by 1.5% on average. Its competing phases and elements may have used any of our builds. Put on one zero, their energies agreed within 0.13 meV per atom in nine of ten, but about one magnetic run in fifty ended in another state."}, "notes": ["A learned potential took the relaxation's first steps, and DFT finished it. No distortion of lower symmetry was looked for, except any that an order of spins or orbitals brings, so the crystal may be unstable against one.", "The hull is built from a list of measured and predicted phases of these elements, in the same method. Most of those were relaxed by a learned potential and then loosely by DFT, which in a few left the potential's cell as it was.", "In our tests the cohesive energies of 22 transition metals missed by 0.4 eV per atom on average, and a compound carries its elements' errors in proportion.", "The states at the Fermi level are averaged over about 0.1 eV.", "The formation energy is relative to hcp Y (ferromagnetic in r²SCAN, unlike the real metal; the moments lower that metal by about 40 meV per Y atom), fcc Cu and diamond Si.", "The relaxed crystal is itself among the listed phases, one from the Materials Project."], "caution": "Some of these results are doubtful; see the notes after them.", "values": {"formation_energy_eV_per_atom": -0.711, "energy_above_hull_meV_per_atom": 24, "cohesive_energy_eV_per_atom": 4.94, "band_gap_eV": 0.0, "states_at_fermi_level_per_eV_per_atom": 0.51, "unenhanced_sommerfeld_coefficient_mJ_per_K2_per_mol_of_atoms": 1.19, "density_g_per_cm3": 5.31, "volume_Å3_per_atom": 18.83, "magnetic_order": "none", "dimensions_of_bonding": 3, "is_polar": false, "nearest_neighbours_Å": {"Cu–Si": 2.32, "Y–Cu": 3.08}, "neighbours": {"Y": "6 Cu at 3.08 Å and 6 Si at 3.08 Å", "Cu": "3 Si at 2.32 Å and 6 Y at 3.08 Å", "Si": "3 Cu at 2.32 Å and 6 Y at 3.08 Å"}, "lowest_mixture_of_other_formulas": [{"formula": "Y3Cu2Si4", "space_group": "C2/m", "share_of_atoms": 0.5, "formation_energy_eV_per_atom": -0.794, "structure_is_from": "Alexandria"}, {"formula": "Y3Cu4Si2", "space_group": "C2/m", "share_of_atoms": 0.5, "formation_energy_eV_per_atom": -0.546, "structure_is_from": "Alexandria"}], "energy_above_that_mixture_meV_per_atom": -41}, "measured": ["Measured on YCuSi (P63/mmc): volume 18.49 Å³/atom (diffraction)."], "structure": {"cell": {"a": 4.01, "c": 4.056}, "sites": [["Y", "1a", 0, 0, 0], ["Cu", "1d", "1/3", "2/3", 0.5], ["Si", "1f", "2/3", "1/3", 0.5]], "relaxed_in": "r²SCAN", "before_relaxation": {"source": "a calculated one from the Materials Project", "space_group": "P-6m2", "cell": {"a": 4.052, "c": 3.975}, "sites": [["Y", "1a", 0, 0, 0], ["Cu", "1d", "1/3", "2/3", 0.5], ["Si", "1f", "2/3", "1/3", 0.5]]}}, "notes_on_the_results": {"notes": ["The crystal lies 24 meV per atom above another structure of this formula, a measured one (COD 1542223) in space group P6_3/mmc. That structure has a formation energy of −0.736 eV per atom and 18.6 Å³ per atom, and is listed with 6 atoms in its primitive cell. On its own mesh of k-points, that structure's gap is zero in r²SCAN.", "No lower state came from starting with parallel or opposed spins. The first, coarse run had moments, which died in the relaxation."]}, "run_times": {"relaxation_and_ground_state": ["The learned potential PET-MAD, first guess at the structure, which DFT may not use (3 atoms): 13 s on 4 vCPUs (AMD EPYC).", "r²SCAN single point, 11 runs: from 2 s (3 atoms, 9×9×9 k-mesh, light settings) to 21 s (6 atoms, 500 k-points, spin-polarised, light settings) on 4 vCPUs (AMD EPYC), summing to 78 s.", "r²SCAN relaxation, 2 runs (3 atoms, 810 k-points, spin-polarised, 6 steps): 10 to 18 s each on 4 vCPUs (AMD EPYC).", "r²SCAN relaxation (3 atoms, 17×17×17 k-mesh, 6 steps): 14 s on 16 vCPUs (AMD EPYC).", "r²SCAN single point with band energies (3 atoms, 10×10×10 k-mesh, bands at 278 k-points): 5 s on 4 vCPUs (AMD EPYC).", "Together these used 12 vCPU-minutes."]}}